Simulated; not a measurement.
{"material": "amorphous TiO₂", "defect": "interstitial Br", "method": "These results are calculated by density functional theory, in the hybrid HSE06 unless a key names another functional. The film is modelled by 6 periodic cells, with no surface, which were chosen from 8 for a low energy and a wide gap. First the learned potential PET-MAD-S 1.6 quenched them from the melt at about 50 K/ps, with springs to keep hot anions from pairing. r²SCAN then aged each by keeping whichever of over 100 local disturbances lowered it, and r²SCAN+rVV10 relaxed it to zero stress. Plain r²SCAN then relaxed its atoms once more. Each site is a random hollow of a cell. The film only relaxes about the defect, and isn't melted or annealed with it, so an impurity that was there during growth may be bonded otherwise. The search can move the defect by a bond or more, and to another place at each charge. Our plane-wave PAW DFT code relaxed each charge at fixed volume and spin, first in r²SCAN (500 eV) from distorted starts and from the neighbouring charges' structures, and then in HSE06 (450 eV) from the best of those, at Γ. Spin–orbit coupling and zero-point motion are left out. Charged cells have Kumagai and Oba's correction, and vertical levels that of Gake et al., both in our own code, with the film's dielectric constants from perturbation theory in r²SCAN, at Γ in one to three of its cells.", "known_error": "In our tests, mostly on vacancies, H and main-group guests in oxides and nitrides, a site's thermodynamic level in HSE06 moved by 0.05 eV in VASP at the same structures (root mean square), by 0.2 in a cell four times as large, and by 0.2 with 60% more starts, which moved a mean of six sites by 0.1. Most hardly moved, and a few by 1 eV or more. Those starts moved HSE06's vertical levels by 0.4 eV, and formation energies in both HSE06 and r²SCAN by 0.2, apart from two sites in Si₃N₄. Where we compared them, HSE06's gaps of such cells lay from about 1.5 eV under measured ones (SiO₂ and AlN) to about 1 over (Nb₂O₅), so whether a level near an edge is in a real film's gap isn't settled.", "check_against_measurements": "In HSE06, eleven vertical levels in amorphous oxides were 0.9 eV from measured absorption, photoemission and detrapping energies (root mean square), which misses our bar of 0.6, though an absorption also has the attraction that these leave out. The error in a change was 1.2 eV, against 2.1 for predicting none. HSE06's thermodynamic levels in two silicate glasses failed against redox potentials in melts: under 80% of pairs were in order, and changes were worse than predicting none. A melt compensates each charge and these cells don't, and the errors follow the defect's charge, by about 1 eV for each unit.", "definitions": "A level is the Fermi level at which two relaxed charges are equal in energy, whatever barrier lies between them. A vertical level keeps the atoms of its first charge, and has no attraction between electron and hole. Each method's edges are its own highest filled and lowest empty levels of the same cell with nothing added. They can be tail states, and they and the film's own traps can lie on the miscoordinated atoms that a fast quench leaves. U is the level at which a charge gains an electron less that at which it loses one. It is given only at sites where every carrier is on or beside the defect, so its mean needn't be the difference of the mean levels. A carrier counts as spread if under about half of it lies in a sphere of 15 atoms' volume. So small a cell can't hold a shallow, hydrogen-like state. A state with no unpaired electron is spin-restricted. Each method has its own state of each charge, which is the lowest that it found, except that one with a spread carrier has to be 0.7 eV lower to count, and one with a carrier trapped elsewhere 0.5 eV. Charges that weren't tried can be lower, as the film itself can trap further carriers. A bond is any contact within 0.45 Å of the covalent radii's sum that no third atom bridges at over 80°. Formation energies have the Fermi level at the method's own valence edge, and exchange atoms with solid Br₂. They leave out what the glass itself gained, where undoing the defect shows a gain. An atom's spin or share is that in its Voronoi cell.", "charges_tried": ["+1", "0", "−1"], "site": "5 of 6", "place_angstrom": [8.24, 2.74, 5.63], "the_host_cells_atoms_by_number_of_bonds_in_r2scan": {"O": {"2": 16, "3": 49, "4": 7}, "Ti": {"5": 12, "6": 21, "7": 3}}, "structure_before_relaxing_made_from_the_r2scan_host": {"lattice_angstrom": [[10.598, 0.088, -0.123], [0.089, 10.547, -0.091], [-0.128, -0.089, 11.126]], "positions_angstrom": {"O1": [3.13, 9.48, 5.54], "O2": [3.75, 8.34, 9.42], "O3": [0.63, 1.91, 8.08], "O4": [7.34, 2.26, 3.4], "O5": [7.53, 2.37, 9.15], "O6": [6.27, 10.16, 5.37], "O7": [8.81, 9.53, 0.02], "O8": [8.12, 7.13, 4.63], "O9": [8.92, 0.26, 5.01], "O10": [9.63, 1.46, 10.42], "O11": [5.44, 4.07, 9.72], "O12": [1.95, 5.38, 2.14], "O13": [6.67, 7.08, 6.96], "O14": [5.39, 8.2, 3.67], "O15": [3.64, 4.04, 0.66], "O16": [0.79, 0.66, 3.8], "O17": [9.02, 5.43, 6.49], "O18": [6.1, 1.52, 6.97], "O19": [10.34, 7.64, 5.94], "O20": [7.91, 5.31, 10.35], "O21": [2.17, 3.1, 3.22], "O22": [5.11, 6.12, 11.08], "O23": [2.23, 6.89, 5.01], "O24": [5.13, 3.42, 3.04], "O25": [3.52, 4.98, 4.67], "O26": [7.21, 5.79, 2.03], "O27": [8.35, 9.03, 6.47], "O28": [0.64, 10.0, 6.58], "O29": [6.01, 10.56, 2.42], "O30": [3.5, 0.93, 7.66], "O31": [9.66, 4.08, 8.82], "O32": [0.9, 4.98, 6.38], "O33": [2.56, 6.31, 10.87], "O34": [4.18, 6.16, 2.51], "O35": [1.37, 2.35, 0.89], "O36": [4.38, 1.67, 1.07], "O37": [5.25, 1.43, 9.38], "O38": [9.12, 7.21, 8.45], "O39": [0.69, 5.95, 9.11], "O40": [3.6, 5.98, 8.48], "O41": [7.16, 1.04, 0.64], "O42": [3.0, 0.09, 2.86], "O43": [9.89, 7.13, 0.0], "O44": [0.43, 8.78, 4.14], "O45": [6.05, 5.76, 4.3], "O46": [0.76, 10.27, 1.14], "O47": [2.78, 3.23, 9.5], "O48": [1.81, 7.35, 7.38], "O49": [5.58, 9.85, 10.35], "O50": [8.08, 4.43, 4.51], "O51": [7.53, 10.13, 8.44], "O52": [6.28, 7.63, 9.26], "O53": [3.29, 3.84, 7.0], "O54": [4.33, 6.8, 6.23], "O55": [10.52, 4.6, 0.42], "O56": [8.95, 1.49, 7.19], "O57": [2.75, 0.55, 10.2], "O58": [6.61, 8.27, 1.22], "O59": [4.0, 8.55, 0.94], "O60": [9.91, 2.73, 2.27], "O61": [2.97, 8.24, 3.13], "O62": [1.12, 8.0, 1.58], "O63": [0.93, 8.61, 9.83], "O64": [8.27, 8.79, 3.0], "O65": [1.73, 1.91, 5.9], "O66": [6.5, 4.29, 7.0], "O67": [9.08, 0.44, 2.24], "O68": [4.9, 9.3, 7.54], "O69": [9.97, 2.68, 5.0], "O70": [6.81, 3.5, 1.24], "O71": [4.1, 1.34, 4.84], "O72": [-0.13, 4.94, 3.57], "Ti73": [7.53, 0.26, 6.55], "Ti74": [-0.62, 4.42, 5.19], "Ti75": [2.81, 5.58, 6.51], "Ti76": [0.62, 4.04, 2.14], "Ti77": [2.39, 1.54, 4.17], "Ti78": [2.83, 2.16, 11.14], "Ti79": [10.36, 1.41, 0.96], "Ti80": [6.63, 4.93, 0.08], "Ti81": [4.56, 0.14, 6.1], "Ti82": [7.0, 7.32, 3.13], "Ti83": [5.91, 1.85, 1.92], "Ti84": [4.88, 7.5, 7.9], "Ti85": [9.0, 1.65, 3.63], "Ti86": [9.2, 8.66, 4.8], "Ti87": [9.77, 5.48, 10.18], "Ti88": [9.52, 2.36, 8.8], "Ti89": [4.16, 10.36, 9.14], "Ti90": [2.43, 2.4, 7.66], "Ti91": [1.58, 8.54, 5.8], "Ti92": [3.72, 4.79, 10.17], "Ti93": [6.8, 0.66, 9.95], "Ti94": [6.84, 4.29, 3.14], "Ti95": [7.78, 9.87, 1.47], "Ti96": [1.46, 9.57, 2.8], "Ti97": [2.67, 6.98, 1.54], "Ti98": [10.57, 8.75, 0.02], "Ti99": [10.46, 6.39, 7.28], "Ti100": [7.19, 5.58, 5.88], "Ti101": [4.5, 9.42, 2.48], "Ti102": [0.01, 1.09, 6.36], "Ti103": [2.07, 7.3, 9.3], "Ti104": [7.72, 8.19, 8.07], "Ti105": [3.97, 6.92, 4.31], "Ti106": [6.11, 2.94, 8.19], "Ti107": [3.55, 4.41, 2.94], "Ti108": [5.35, 7.99, 10.91], "Br109": [8.24, 2.74, 5.63]}}, "gap_in_hse06_ev": 4.22, "gap_in_r2scan_ev": 2.98, "levels": [{"charges": "+1/0", "above_valence_edge_in_hse06_ev": 3.69, "below_conduction_edge_in_hse06_ev": 0.53, "above_valence_edge_in_r2scan_ev": 2.77}, {"charges": "0/−1", "above_valence_edge_in_hse06_ev": 1.51, "below_conduction_edge_in_hse06_ev": 2.7, "above_valence_edge_in_r2scan_ev": 1.03}, {"charges": "+1/−1", "above_valence_edge_in_hse06_ev": 2.6, "below_conduction_edge_in_hse06_ev": 1.62, "above_valence_edge_in_r2scan_ev": 1.9}], "vertical_levels": [{"from_charge": "0", "to_charge": "+1", "above_valence_edge_in_hse06_ev": 1.46, "below_conduction_edge_in_hse06_ev": 2.76}, {"from_charge": "0", "to_charge": "−1", "above_valence_edge_in_hse06_ev": 3.78, "below_conduction_edge_in_hse06_ev": 0.44}], "u_by_charge_in_hse06_ev": {"0": -2.17}, "states_in_hse06": [{"charge": "+1", "unpaired_electrons": 0, "carriers": "on or beside the defect", "lowest_of_the_charges_tried_at_fermi_levels": "below 2.60 eV", "formation_energy_in_r2scan_ev": 0.1, "correction_included_in_hse06_ev": 0.27, "bonds_of_the_added_Br": "O at 1.83, O at 2.20, Ti at 2.56 Å", "new_bonds_between_anions": ["O18–Br109 at 1.84 Å"], "unpaired_electrons_tried_in_either_method": [0, 2], "starts": {"HSE06": 1, "r²SCAN": 24}, "largest_force_ev_per_angstrom": 0.02, "relaxed_positions_of_atoms_that_moved_over_0.15_angstrom": {"O1": [3.1, 9.3, 5.48], "O4": [7.48, 2.38, 3.27], "O6": [6.16, 10.07, 5.67], "O18": [6.06, 1.77, 6.98], "O50": [8.14, 4.56, 4.44], "O58": [6.47, 8.4, 1.28], "O66": [6.56, 4.43, 7.13], "O68": [4.74, 9.24, 7.6], "O71": [4.0, 1.21, 4.92], "Ti81": [4.31, -0.09, 6.14], "Ti91": [1.47, 8.43, 5.8], "Ti106": [6.18, 3.15, 8.36], "Br109": [6.63, 2.23, 5.29]}}, {"charge": "0", "unpaired_electrons": 1, "carriers": "on or beside the defect", "formation_energy_in_r2scan_ev": 2.87, "bonds_of_the_added_Br": "O at 2.27, Ti at 2.52, Ti at 2.75 Å", "atoms_with_most_spin": [{"atom": "Br109", "spin": 0.43}, {"atom": "O18", "spin": 0.29, "from_the_added_atom_angstrom": 2.3, "bonds": "Ti at 1.87, Ti at 2.07, Br at 2.27, Ti at 2.47 Å"}, {"atom": "O4", "spin": 0.19, "from_the_added_atom_angstrom": 2.4, "bonds": "Ti at 1.84, Ti at 1.99, Ti at 2.10 Å"}], "unpaired_electrons_tried_in_either_method": [1], "starts": {"HSE06": 1, "r²SCAN": 23}, "largest_force_ev_per_angstrom": 0.037, "relaxed_positions_of_atoms_that_moved_over_0.15_angstrom": {"O4": [7.6, 2.54, 2.89], "O6": [6.16, 10.02, 5.61], "O18": [6.02, 1.53, 7.16], "O29": [6.01, 10.71, 2.48], "O50": [8.14, 4.58, 4.41], "O58": [6.45, 8.43, 1.29], "O60": [10.13, 2.63, 2.37], "O68": [4.75, 9.26, 7.62], "O70": [6.66, 3.63, 1.04], "Ti80": [6.61, 5.06, -0.01], "Ti81": [4.39, -0.03, 6.17], "Ti94": [6.89, 4.4, 3.02], "Br109": [6.78, 2.18, 5.12]}}, {"charge": "−1", "unpaired_electrons": 0, "lowest_of_the_charges_tried_at_fermi_levels": "above 2.60 eV", "formation_energy_in_r2scan_ev": 3.9, "correction_included_in_hse06_ev": -0.2, "bonds_of_the_added_Br": "Ti at 2.52, Ti at 2.52 Å", "unpaired_electrons_tried_in_either_method": [0, 2], "starts": {"HSE06": 1, "r²SCAN": 15}, "largest_force_ev_per_angstrom": 0.044, "relaxed_positions_of_atoms_that_moved_over_0.15_angstrom": {"O3": [0.45, 1.83, 7.95], "O5": [7.52, 2.13, 9.28], "O11": [5.9, 4.1, 9.84], "O12": [2.07, 5.25, 2.06], "O15": [3.58, 3.93, 0.18], "O18": [5.99, 1.26, 7.2], "O20": [8.1, 5.42, 10.46], "O21": [2.22, 3.11, 3.37], "O30": [3.42, 0.8, 7.83], "O32": [0.77, 5.14, 6.27], "O35": [1.37, 2.26, 1.12], "O37": [5.31, 1.21, 9.63], "O45": [6.12, 5.89, 4.18], "O47": [1.88, 2.66, 9.62], "O49": [5.72, 9.68, 10.41], "O50": [8.18, 4.54, 4.37], "O51": [7.65, 10.03, 8.49], "O53": [2.7, 3.92, 6.93], "O57": [2.89, 0.31, 10.45], "O65": [1.71, 1.74, 5.95], "O66": [4.05, 3.24, 8.73], "Ti78": [2.67, 2.09, 11.1], "Ti80": [6.85, 5.03, 0.21], "Ti86": [9.25, 8.82, 4.78], "Ti87": [9.92, 5.39, 10.2], "Ti90": [2.36, 2.37, 7.84], "Ti92": [4.1, 4.77, 9.98], "Ti93": [7.0, 0.52, 10.05], "Ti100": [7.37, 5.92, 5.65], "Ti106": [5.76, 2.66, 8.56], "Ti107": [3.55, 4.44, 3.11], "Br109": [5.97, 3.97, 6.42]}}]}